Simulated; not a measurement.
{"formula": "ScCu2Ge2", "space_group": "P4/nmm", "property": "orbital make-up of the electronic states", "method": {"name": "r²SCAN, with Löwdin's projections of the states", "program": "our DFT code", "known_error": "In our tests on 61 crystals, our DFT code and VASP agreed within 0.05 eV on a centre and 1 point on a share nine times in ten, but another choice of orbitals often changes a share by 10 to 60% of itself, and typically moves a centre by 0.1 eV, or by 0.3 for an early metal's d and 0.7 for a metal's p."}, "notes": ["Our DFT code projects the states on free atoms' orbitals, made orthogonal by Löwdin's method, and our own script averages over energy, so counts and shares are approximate.", "A shell's centre is the mean energy of the middle 80% of its filled states, over all its element's atoms, and its marks are the means around their 10% and 90% points. Its count includes its share of the bonds, so a formally empty shell has one too.", "Energies are from the Fermi level, and states are counted down to −12 eV, or −17 for Sc 3d, Ge 4s and Ge 4p. A shell may have gaps between its marks, so its centre is a mean and needn't be a level. Weight in a distant band can pull a mark far out, and the centre too.", "Densities of states are of both spins, and are converged to about 5%, except beside narrow peaks and in dips. Those at the Fermi level are averaged over about 0.1 eV, so beside a steep edge they take in its tail.", "The rest of the states lies in shells that aren't named, such as most elements' outer s, or in no orbital, as between the atoms. Most metals' empty p shells aren't projected on, so their neighbours' counts and shares take in part of that weight.", "The d shell of Sc is wide enough to take in part of the neighbours' states, so its weight in the filled states and at the Fermi level can be too high."], "caution": "The crystal's structure or ground state is in some doubt; see the notes after the results.", "values": {"filled_shells": {"Sc 3d": {"electrons_per_atom": 1.9, "centre_eV": -2.13, "lower_mark_eV": -6.5, "upper_mark_eV": -0.3}, "Cu 3d": {"electrons_per_atom": 9.7, "centre_eV": -3.76, "lower_mark_eV": -4.8, "upper_mark_eV": -2.5}, "Ge 4s": {"electrons_per_atom": 1.5, "centre_eV": -9.12, "lower_mark_eV": -11.8, "upper_mark_eV": -3.1}, "Ge 4p": {"electrons_per_atom": 3.3, "centre_eV": -3.67, "lower_mark_eV": -7.3, "upper_mark_eV": -0.9}}, "states_at_the_fermi_level_per_eV_per_atom": 0.3, "mean_states_per_eV_per_atom_in_ranges_from_the_fermi_level": {"−1.5 to 0 eV": 0.43, "−0.3 to 0 eV": 0.35, "0 to 0.3 eV": 0.25, "0 to 1.5 eV": 0.43}, "shares_at_the_fermi_level_percent": {"Sc 3d": 36, "Ge 4p": 36, "Cu 3d": 15, "Ge 4s": 7, "the rest": 7}, "states_at_the_fermi_level_per_eV_per_atom_of_its_element": {"Sc 3d": 0.55, "Cu 3d": 0.11, "Ge 4s": 0.05, "Ge 4p": 0.27}}, "structure": {"origin_choice": 2, "cell": {"a": 3.869, "c": 10.541}, "sites": [["Sc", "2c", 0.25, 0.25, 0.2302], ["Cu", "2a", 0.75, 0.25, 0], ["Cu", "2c", 0.25, 0.25, 0.6428], ["Ge", "2b", 0.75, 0.25, 0.5], ["Ge", "2c", 0.25, 0.25, 0.8613]], "relaxed_in": "r²SCAN", "starting_structure": "a calculated one from the Alexandria database"}, "ground_state": {"method": "r²SCAN", "program": "our DFT code", "energy_above_hull_meV_per_atom": 92, "magnetic_order": "none"}, "notes_on_the_results": {"notes": ["Within 1.5 eV of the Fermi level the density of states, per eV and atom and averaged over about 0.1 eV, is highest (0.95) at +1.35 eV. Within 1.5 eV of the Fermi level it is lowest (0.15) at +0.80 eV.", "The remaining notes are on the crystal's structure and ground state.", "Another structure of this formula, one built by analogy with a form of ScCu₂Si₂, in space group I4/mmm, lies 49 meV per atom below the crystal."]}, "run_times": {"this_property": ["Our DFT code, r²SCAN single point with density of states (10 atoms, 324 k-points, 2,023-point k-mesh for the density of states): 22 s on 16 vCPUs (Intel Xeon)."]}}